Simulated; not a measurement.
{"formula": "C11H16Cl3N5Pd", "space_group": "P-1", "property": "point defect", "of": {"defect": "N vacancy", "site": ["N", "2i", 0.1038, 0.803, 0.4496]}, "method": {"name": "r²SCAN+rVV10 supercell at one k-point, searched from several starting structures in PBEsol, corrected for its size, and set against HSE06's band edges", "program": "VASP 6.6.1, with our DFT code for the band edges and the permittivity, our DFT code for the search for higher spins, and pydefect 0.10.1 for the correction", "known_error": "Seven anion vacancies' levels were 0.6 eV from measured ones on average; formation energies were 0.5 eV off for Schottky and Frenkel pairs, nearly all in halides, and a like calculation of neutral oxygen vacancies was 0.8 eV off."}, "notes": ["The remaining notes are on the crystal's structure and ground state.", "In a crystal of molecules, the gap in r²SCAN+rVV10 was typically 35 to 45% narrower than by G₀W₀ in our tests."], "caution": "Some of these results are doubtful; see the notes after them.", "structure": {"cell": {"a": 8.2, "b": 8.446, "c": 11.504, "alpha": 79.25, "beta": 67.91, "gamma": 82.27}, "sites": [["Pd", "2i", 0.1022, 0.3167, 0.4334], ["C", "2i", 0.0083, 0.2031, 0.9653], ["C", "2i", 0.0507, 0.2225, 0.0675], ["C", "2i", 0.0933, 0.2885, 0.8464], ["C", "2i", 0.1764, 0.3273, 0.0528], ["C", "2i", 0.2137, 0.5765, 0.6358], ["C", "2i", 0.2132, 0.4005, 0.8312], ["C", "2i", 0.2547, 0.4183, 0.9352], ["C", "2i", 0.2668, 0.7812, 0.444], ["C", "2i", 0.3538, 0.8976, 0.1489], ["C", "2i", 0.378, 0.9776, 0.2492], ["C", "2i", 0.461, 0.9243, 0.8058], ["N", "2i", 0.0506, 0.5617, 0.6541], ["N", "2i", 0.1038, 0.803, 0.4496], ["N", "2i", 0.2973, 0.4944, 0.7135], ["N", "2i", 0.3174, 0.6767, 0.5346], ["N", "2i", 0.4004, 0.8562, 0.3515], ["H", "2i", -0.0138, 0.4863, 0.733], ["H", "2i", 0.088, 0.8803, 0.0228], ["H", "2i", 0.0835, 0.8863, 0.3799], ["H", "2i", 0.0711, 0.2626, 0.765], ["H", "2i", 0.2119, 0.3395, 0.1323], ["H", "2i", 0.2454, 0.8181, 0.1894], ["H", "2i", 0.2618, 0.0589, 0.2904], ["H", "2i", 0.3496, 0.5035, 0.9235], ["H", "2i", 0.3284, 0.9898, 0.0765], ["H", "2i", 0.3421, 1.0026, 0.8446], ["H", "2i", 0.4186, 0.5292, 0.7009], ["H", "2i", 0.4427, 0.6861, 0.5293], ["H", "2i", 0.4471, 0.8668, 0.733], ["H", "2i", 0.4737, 0.8241, 0.1039], ["H", "2i", 0.4732, 0.8301, 0.8817], ["H", "2i", 0.4835, 0.151, 0.6345], ["Cl", "2i", 0.0538, 0.889, 0.7851], ["Cl", "2i", 0.2847, 0.1676, 0.5342], ["Cl", "2i", 0.3294, 0.4635, 0.284]], "relaxed_in": "r²SCAN+rVV10", "starting_structure": "a measured one from the Crystallography Open Database"}, "values": {"host_band_gap_eV": 3.86, "stable_charges": [1, 0, -1], "transition_levels": [{"charges": "+1/0", "above_valence_band_eV": 0.9, "below_conduction_band_eV": 2.96}, {"charges": "0/-1", "above_valence_band_eV": 3.24, "below_conduction_band_eV": 0.62}], "formation_energy_with_fermi_level_at_valence_band_top_eV": {"+1": 0.83, "0": 1.73, "-1": 4.97}, "formation_energy_with_fermi_level_in_mid_gap_eV": 1.73, "growth_for_these_energies": {"chemical_potentials_from_elements_at_0_K_eV": {"N": -0.13}, "in_equilibrium_with": ["the phases into which the crystal would decompose, in its place", "elemental C", "elemental Pd", "solid C₃H₆N₆", "solid NH₄Cl from the Materials Project", "solid Pd(NH₃)₄Cl₂·4NH₃"]}, "unpaired_electrons": {"+1": null, "0": 1, "-1": 0}, "capture_of_a_carrier": {"charge_before": 1, "captures": "electron", "zero_phonon_line_eV": 2.96, "relaxation_energy_eV": 0.47, "mean_phonon_energy_meV": 75, "huang_rhys_factor": null, "classical_barrier_to_nonradiative_capture_eV": null, "emission_peak_if_radiative_eV": 2.49, "emission_width_at_300_K_eV": 0.47}}, "ground_state": {"method": "r²SCAN+rVV10", "program": "our DFT code", "energy_above_hull_meV_per_atom": 199, "magnetic_order": "none"}, "notes_on_the_results": {"notes": ["Charges from +3 to −1 were calculated, in a supercell of 144 atoms whose images lie 11.0 Å apart. There, at one mean-value k-point, away from Γ, VASP relaxed ten defect structures with PBEsol, and then, with r²SCAN+rVV10, the best at each charge that the defect held. A relaxation stops, often at its first step in the second functional, once it is predicted to gain under 4 meV more in the first or 8 meV in the second, and that gain is counted. One that runs out of steps may have up to 50 meV left. The size correction (after Kumagai and Oba) uses a static permittivity of 3.1 to 4.5 by axis. Of the two sites on which it settled, it is on the one that is lowest at a charge of +1, by 0.61 eV in PBEsol. Its other charges were started only there, and on another site its levels may differ. Of the five sites that N has, only three were calculated.", "Aligned by the mean electrostatic potential, HSE06's valence-band top lies 0.69 eV below r²SCAN+rVV10's, and its conduction-band bottom 0.66 eV above r²SCAN+rVV10's, whose gap is 2.51 eV with the supercell's settings. Unless it is said below, a deep level stays put while those edges move, so its depth changes by that edge's shift.", "At a charge of +1, one H atom nearby moves 1.4 Å, into the empty site, and then has 1 C at 1.09 Å. At a charge of 0, with one unpaired electron and 76% of the atoms' spin on one Pd, one H atom nearby moves 1.4 Å, into the empty site, and then has 1 C at 1.10 Å. At a charge of −1, one H atom nearby moves 1.4 Å, into the empty site, and then has 1 C at 1.13 Å.", "By these energies the crystal can't form from Cl₂, H₂ and N₂ at 1000 K and 1 bar (−1.20 eV for Cl, −0.71 eV for H and −1.03 eV for N), so, of the growths that its competing phases allow, the one that needs the least of those gases is taken, whether or not it is the best. These energies put the crystal 199 meV per atom above its competing phases of other formulas, so it is taken as level with them, which narrows the chemical potentials' range or fixes them.", "Where a closed shell's last filled and first empty orbitals lay close in energy and were at least partly localised, our DFT code relaxed it in r²SCAN+rVV10 both without spin and as a triplet. For the charge of +1, where they lay 0.55 eV apart, the triplet lies 0.09 eV higher than the closed shell. So the spin at +1 is unsure in r²SCAN+rVV10. For the charge of −1, where they lay 0.34 eV apart, the triplet puts an electron into the conduction band, and so isn't counted as a state of the defect; its total energy is 0.32 eV higher than the closed shell's. No state with opposed spins and no net moment was sought.", "At a charge of +1 the defect can capture an electron from the conduction-band bottom, which frees 2.96 eV. The atoms then move, by 6.4 amu^½ Å in mass-weighted distance, and give 0.47 eV to phonons, so the emission peaks at 2.49 eV. Of that relaxation, 0.09 eV is the correction for the cell's size, mostly for the ions' polarisation beyond it. The motion and its forces are only those within the cell. By the forces that set off that motion, the phonons' mean energy is 75 meV. That makes the band 0.44 eV wide at half its height in the cold, and 0.47 eV at 300 K. The classical barrier to capture and the Huang–Rhys factor are too sensitive to the small forces that were left on the initial structure to be given. Any error in HSE06's gap passes into these energies. Stiff modes rule the phonons' mean energy, and far softer ones the atoms' motion, so a Huang–Rhys factor made from that energy couldn't be trusted. The electron is taken from its band's edge, though by this method it first traps itself in this crystal, by 0.56 eV, which would lower the zero-phonon line by as much. In our tests in GaN, this method's emission peaks were 0.15 to 0.9 eV too low.", "It didn't settle on every site, so a lower one may have been missed.", "No growth is in equilibrium with so unstable a crystal. Its own atoms' chemical potentials are on average 0.20 eV higher than those that are used, and one element's may be many times that, which would shift the formation energies, but not the levels.", "The level (0/−1) lies inside r²SCAN's own conduction band, and would leave the gap if it moved with that edge to HSE06's. By this method, the last electron at a charge of −1 is bound hardly more deeply, if at all, than one that traps itself in the perfect crystal, which gains 0.56 eV with its self-interaction avoided. So it may belong or pass to the host, and that charge may not be stable. Only the nearest neighbours are listed, so longer bonds may be left out. In such a compound of Pd, HSE06's gap may be too wide as well as too narrow, and the levels' depths err with it. The edges' error also passes into the formation energies of charged states, and of those with a shallow or localised carrier.", "The remaining notes are on the crystal's structure and ground state.", "Its volume ends 7% smaller than in the measured structure from which it began. The calculation leaves out thermal and zero-point expansion."]}, "run_times": {"this_property": ["Our DFT code, r²SCAN single point, 2 runs (72 atoms): 17 s (18 k-points) and 48 s (72 k-points) on 16 vCPUs (Intel Xeon).", "Our DFT code, r²SCAN single point with band energies, 4 runs (72 atoms): from 16 s (36 k-points, bands at 4 k-points) to 73 s (18 k-points, bands at 60 k-points) on 16 vCPUs, summing to 3.2 min.", "Our DFT code, HSE06 single point with band energies (72 atoms, 12 k-points, bands at 3 k-points): 5.2 min on 32 vCPUs (Intel Xeon).", "Our DFT code, r²SCAN DFPT Γ-point phonons, permittivity and Born charges with their ground state (72 atoms, 24 k-points, further k-points of its own for the field's response): 7.3 min on 16 vCPUs (Intel Xeon).", "pydefect, finite-size charge corrections, 12 runs: 2 to 3 s each on 4 vCPUs, summing to 28 s.", "Our DFT code, r²SCAN+rVV10 relaxation of a supercell's atoms, to compare its spins, 4 runs (143 atoms, 1 k-point): from 1.7 min (2 steps) to 30 min (spin-polarised, 16 steps) on 4 vCPUs (Intel Xeon), summing to 49 min.", "Its runs, timed or not, include those on the perfect crystal, and any on an element, but not those behind its hull of competing phases."]}}